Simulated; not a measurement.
{"formula": "Pt5CuAg2", "space_group": "I4/mmm", "property": "electric field gradients and quadrupole couplings", "method": {"name": "r²SCAN", "program": "dft", "known_error": "In our tests on 74 crystals, 83 quadrupole couplings of various elements lay typically 10% from the measured ones, and within 25% four times in five, though small ones can be far off."}, "notes": ["Spin–orbit coupling is left out, which can move the gradients at and beside Pt. In our tests it moved some heavy elements' by next to nothing, and Bi's in Bi₂Se₃ by over half."], "caution": "Some of these results are doubtful; see the notes after them.", "structure": {"cell": {"a": 3.91, "c": 16.008}, "sites": [["Pt", "2a", 0, 0, 0], ["Pt", "8g", 0, 0.5, 0.1169], ["Cu", "2b", 0, 0, 0.5], ["Ag", "4e", 0, 0, 0.2498]], "relaxed_in": "r²SCAN", "starting_structure": "a calculated one from the Alexandria database"}, "values": {"sites": null}, "ground_state": {"method": "r²SCAN", "program": "dft", "energy_above_hull_meV_per_atom": 53, "magnetic_order": "none"}, "notes_on_the_results": {"notes": ["The gradients are for atoms at rest. Vzz is the tensor's principal value of largest size, in 10²¹ V/m², and η its asymmetry. A site's number counts its element's sites in the structure's order. None is given as a value, since a gradient at Pt didn't settle.", "The gradient at Pt1 didn't settle, since its Vzz of about −0.84 changes by 0.34 on a coarser mesh of k-points.", "At Pt2, Vzz = −2.56 at right angles to c and η = 0.57.", "By Löwdin's projections, Pt2's d orbitals hold 9.08 electrons, and dxy + dx²−y² − (dxz + dyz)/2 − dz² is +0.12, with z along the axis of Vzz. These counts move charge from anions to cations, so they compare only between sites with like neighbours, and to about 0.03 electron. A positive imbalance makes Vzz more positive, but uneven p orbitals, which aren't counted, often outweigh it.", "Vzz at other sites: Cu −0.27, Ag −2.89.", "At another element's site that isn't called unsure, a coarser mesh of k-points may change the gradient by up to a quarter, or by 0.04 × 10²¹ V/m² where it is small."]}, "run_times": {"this_property": ["r²SCAN single point with electric field gradients (8 atoms, 3,087 k-points, 800 eV cutoff): 20 s on 16 vCPUs (AMD EPYC).", "r²SCAN single point with electric field gradients (8 atoms, 1,600 k-points, 800 eV cutoff): 1.8 min on 4 vCPUs (Intel Xeon).", "r²SCAN single point (8 atoms, 800 k-points): 50 s on 4 vCPUs (Intel Xeon).", "Together these used 16 vCPU-minutes."]}}